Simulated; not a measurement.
{"formula": "Ba2Co3N2", "space_group": "Cmce", "property": "orbital make-up of the electronic states", "method": {"name": "r²SCAN, with Löwdin's projections of the states", "program": "our DFT code", "known_error": "In our tests on 61 crystals, our DFT code and VASP agreed within 0.05 eV on a centre and 1 point on a share nine times in ten, but another choice of orbitals often changes a share by 10 to 60% of itself, and typically moves a centre by 0.1 eV, or by 0.3 for an early metal's d and 0.7 for a metal's p."}, "notes": ["Our DFT code projects the states on free atoms' orbitals, made orthogonal by Löwdin's method, and our own script averages over energy, so counts and shares are approximate.", "A shell's centre is the mean energy of the middle 80% of its filled states, over all its element's atoms, and its marks are the means around their 10% and 90% points. Its count includes its share of the bonds, so a formally empty shell has one too.", "What a shell has below the lowest energy that is counted, as in the 2s bands of N, O and F, is left out, so its count can be short.", "Energies are from the valence-band top, and states are counted down to −12 eV, or −17 for Ba 5p. A shell may have gaps between its marks, so its centre is a mean and needn't be a level. Weight in a distant band can pull a mark far out, and the centre too.", "The shares of the highest filled and the lowest empty state are means over any states that are degenerate with them. Those within 0.3 eV can differ, since a flatter band nearby can outweigh that state.", "The rest of the states lies in shells that aren't named, such as most elements' outer s, or in no orbital, as between the atoms. Most metals' empty p shells aren't projected on, so their neighbours' counts and shares take in part of that weight.", "The empty d shell of Ba is projected on for the shares, and not for the counts.", "The d shell of Ba is wide enough to take in part of the neighbours' states, so its weight in the filled states can be too high.", "These states are calculated without spin–orbit coupling, which would split Ba 5p.", "The remaining notes are on the crystal's structure and ground state.", "r²SCAN can choose the wrong magnetic order, or give one to a crystal that really has none.", "r²SCAN puts the magnetic metals Cr, Fe and Co too low in energy beside many of their compounds, so this crystal's energy above the hull may be too high."], "caution": "The crystal's structure or ground state is in some doubt; see the notes after the results.", "values": {"filled_shells": {"Ba 5p": {"electrons_per_atom": 6.0, "centre_eV": -13.63, "lower_mark_eV": -14.2, "upper_mark_eV": -13.1}, "Co 3d": {"electrons_per_atom": 7.7, "centre_eV": -2.16, "lower_mark_eV": -4.8, "upper_mark_eV": -0.6}, "N 2p": {"electrons_per_atom": 4.4, "centre_eV": -4.58, "lower_mark_eV": -6.5, "upper_mark_eV": -1.8}}, "shares_within_0.3_eV_of_the_valence_band_top_percent": {"Co 3d": 59, "Ba 5d": 18, "N 2p": 8, "the rest": 14}, "shares_within_0.3_eV_of_the_conduction_band_bottom_percent": {"Co 3d": 47, "Ba 5d": 34, "N 2p": 6, "the rest": 13}, "shares_of_the_highest_filled_state_percent": {"Co 3d": 52, "Ba 5d": 17, "N 2p": 14, "the rest": 18}, "shares_of_the_lowest_empty_state_percent": {"Ba 5d": 70, "Co 3d": 12, "N 2p": 3, "the rest": 16}}, "structure": {"cell": {"a": 7.148, "b": 10.497, "c": 7.323}, "sites": [["Ba", "8f", 0, 0.1703, 0.4115], ["Co", "4a", 0, 0, 0], ["Co", "8e", 0.25, 0.4337, 0.25], ["N", "8f", 0, 0.0693, 0.764]], "relaxed_in": "r²SCAN", "starting_structure": "a guess, made by putting other elements into another crystal's structure, and relaxing or resizing it with learned potentials"}, "ground_state": {"method": "r²SCAN", "program": "our DFT code", "energy_above_hull_meV_per_atom": 89, "magnetic_order": "antiferromagnetic"}, "notes_on_the_results": {"notes": ["The highest energy at which Ba 5p holds most of the states is −12.94 eV, and the next band begins 5.55 eV above that.", "The remaining notes are on the crystal's structure and ground state.", "In its magnetic order, a distortion strains the crystal by up to 0.9% and shifts atoms by up to 0.09 Å, which is averaged out in the structure that is given.", "Calculated moments can open a gap as narrow as this crystal's in one that is really a metal, as r²SCAN's do in TaSe₂, though a real gap may also be wider."]}, "run_times": {"this_property": ["Our DFT code, r²SCAN single point with density of states, 2 runs (28 atoms, 80 k-points, 360-point k-mesh for the density of states, spin-polarised): 4.2 to 4.8 min each on 16 vCPUs (AMD EPYC).", "Of these, the runs added for the analysis of the shells (methods run: r²SCAN) used 77 vCPU-minutes.", "Of these, the runs added for the analysis of the band edges (methods run: r²SCAN) used 68 vCPU-minutes.", "A calculation may also rest on runs that weren't added for it."]}}